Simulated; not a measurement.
{"title": "A matched pair for the selective deposition of Mo: MoO₂Cl₂, with aniline as the inhibitor, on Mo(110) and on Ta₂O₅", "precursor": "MoO₂Cl₂ [dichlorodioxomolybdenum]", "inhibitor": "aniline", "co-reactant": "H₂ [hydrogen]", "series": ["Selective deposition: MoO₂Cl₂ [dichlorodioxomolybdenum], after each inhibitor, on two surfaces. The first is bare Mo(110), and the second is amorphous Ta₂O₅ with 4.7 OH per nm²", "Selective deposition: MoO₂Cl₂ [dichlorodioxomolybdenum], after aniline, on two surfaces. The first is bare Mo(110), and the second is each member in turn"], "method": "Plane-wave PAW DFT, on periodic slabs. Learned potentials quenched any glass and proposed the poses and paths, and r²SCAN+rVV10 refined the lowest, so it gives the structures, bond lengths and charges. The other functionals' energies are single points on those structures, with hybrids only where the slab has a gap. A lower pose or path may exist, and only a few sorts of first reaction were searched. On a layer those were up to three sorts at what is left of the surface, and one attack on the inhibitor.", "known_errors": "Such calculations failed our test of whether they predict a measured selectivity. A kinetic rule, which we fixed beforehand, turned their energies into a call of growth on one surface, on the other, or with no selectivity. It was right for 22 of 50 published cases (44%), where always saying “no selectivity” is right for 25. Of the 25 selective cases it got 6 and had 3 backwards, and it called 9 of the other 25 selective. Where all the functionals agreed it was right for 19 of 38. On 24 further cases it got 11, as does that same guess. This tests the slabs, the energies and that rule together, and says nothing of any one energy's accuracy. The simpler comparisons of rates that are given here weren't tested themselves, and neither they nor the methods' agreement should be read as a forecast of whether or where a film grows. Each surface is one small, ideal patch, which is taken to stay as it is. A rate is that of the most reactive site that was found, however scarce, so a face with few such sites can seem as reactive as one with many. Steps, grain boundaries, dirt, later reactions, the precursor's decomposition in the gas and the growth of nuclei are left out, so a ratio of first steps' rates isn't a film's selectivity. This method's transition states missed our check against measurements: r²SCAN+rVV10 put 18 of 19, mostly of small molecules on silicon and metals, lower against the gas than experiments do, and was off by 0.38 eV on average (76% of their mean size, or 3.7 decades in a rate at 250 °C), and rev-vdW-DF2 by 0.30 eV (59%). A second check judged r²SCAN+rVV10's mean errors by pass marks that we fixed beforehand. Its measurements are mostly of small molecules, and its desorptions mostly of weakly bound ones, near 200 K. The 55 free-energy barriers to desorption from metals were 22% off, mostly too high, which passes, but is no better than guessing one value for all (rev-vdW-DF2 was 30% off, mostly too low, and misses). Without Au and Ag r²SCAN+rVV10's error is 32%, which would miss. The 31 on bare oxides and graphite were 18% off, which passes (rev-vdW-DF2 was 29% off, and misses). The 20 prefactors of desorption were 1.5 decades off, mostly too high, which only just passes, but is no better than guessing one value for all. The 16 free-energy barriers to a first reaction on metals were 26% off, mostly too low, which misses (rev-vdW-DF2 was 26% off, mostly too low, and misses). The 14 free-energy barriers to a layer's decomposition on metals were 51% off, mostly too high, which misses, and is no better than guessing one value for all (rev-vdW-DF2 was 50% off, and misses). The worst was four times too high, in a perfect layer that left its fragments no free site, and 3 more layers gave no value. The 10 chances that a precursor reacts at a collision were 4.2 decades off, too high in 8, which misses, and is no better than guessing one value for all (rev-vdW-DF2 was 4.0 decades off, too high in 8, and misses). About half of those references are our estimates from the dose that saturates a face, whereas the calculation is for its best site. The 12 chances that H₂ or CH₄ reacts at a collision with a metal were 1.6 decades off, too high in 12, which passes (rev-vdW-DF2 was 1.0 decades off, too high in 10, and passes). The 43 full layers' densities were 27% off, which misses. On metals the outcome was right for 42 of 43 molecules that react on heating, and 18 of 27 that leave whole, which misses. Another 5 of its slowest cases hadn't ended. No rate was checked for a precursor of Mo, Ru or Hf, on a native oxide, or for any precursor on a layer. The Ta₂O₅ slab isn't in its lowest form. The values here count from the slab as it was prepared, unless they say otherwise.", "definitions": "Energies are electronic ones, in eV, with no zero-point term. A binding energy, a top and a reaction energy count from the surface and the molecule apart, and are negative where they lie lower. A reaction's top is its highest saddle, or what stands in for one, and its products may lie higher still. Its barrier is that top above the whole molecule's bound state, as it's given. No barrier was searched between that state and the gas or a path's start, so the desorption barrier is taken as the binding's size. A reaction's values are those of the site where its path was followed, and its product may lie lower at another. A table of the fastest reaction's rates takes each method's own fastest at each temperature. Where an earlier saddle is given, though, it does lie between the gas and the bound state, and the top is the highest after it. But on a layer each reaction's way in from the gas was followed too, and gives the top where it's the harder step. A layer's loss counts from the intact layer, with any co-reactant apart. It's that of one of the better-held molecules, so a weaker one may go sooner, and the last ones later. A method that has no value for it is given r²SCAN+rVV10's in the fates. Those and the uptakes are a freshly dosed layer's, before any co-reactant. A star marks what is bound to the surface, and ·H a molecule or ligand that has taken up a hydrogen.", "rates": {"about": "Rates are by transition-state theory, from each named method's energies on r²SCAN+rVV10's structures, with a value for each temperature. The spread is the range of the methods' logarithms. rev-vdW-DF2 and optB88-vdW are close kin, so their agreement shows little. Gases are ideal, with their translation, rigid rotation, symmetry number and spin. Calculated vibrations are r²SCAN+rVV10's harmonic ones, of the whole molecule and of the surface's light atoms that it engages. A small imaginary one counts as real, and any under 50 cm⁻¹ is raised to that. Vibrations from the clean face are r²SCAN+rVV10's harmonic ones for the same sort of state without the inhibitor, so they leave out any entropy that crowding takes. Estimated vibrations come from a rule of ours, which turns a gas's rigid motions into soft vibrations and is fitted to calculated ones, so their prefactors are only typical ones. On 919 calculated states, most of them outside that fit, it misses the free energy's thermal part by 12% on average (about 13-fold in a rate at 280 °C), and by far more with bulky ligands, so it's shifted to match a like calculated state where there is one. Every site is taken to cover 0.2 nm², to match the calculated one, to ignore its neighbours and to trap each molecule that strikes it while it's empty. Desorption follows from that by detailed balance. Where an earlier saddle lies between the gas and the bound molecule, desorption has to cross that too. “At once” marks a constant over kT/h, about 10¹³ s⁻¹, where this theory fails and no spread is given. A reaction's rate is how fast an unreacted site is converted for good, if that were its only reaction. A product can fall back until its by-product leaves, or until a further step uses it up, which is assumed to take a second. Only the time that a site spends unreacted is counted, so a rate can exceed that step's. A reaction with no barrier, whose product lies below the bound molecule, is taken straight from the gas, with no wait as that molecule, so its rate is an upper limit. A layer's group that leaves as a molecule counts as lost only once it's in the gas. An H atom that splits off an arriving molecule on a metal is assumed not to return. The rate includes the wait for a molecule, so it can't exceed the collisions, and methods that all reach that limit may still differ on the barrier. Tunnelling, other conformers and a weakly bound molecule's free gliding are left out, so the spread isn't the whole error. These are single steps on an ideal face, and not rates of growth.", "celsius": [250, 400, 550], "pressures_Pa": {"precursor": 10, "inhibitor": 100, "co-reactant": 100}}, "surfaces": {"Mo(110)": {"is": "bare Mo(110)", "work_function_eV": {"r²SCAN+rVV10": 4.74}}, "Ta₂O₅": {"is": "amorphous Ta₂O₅ with 4.7 OH per nm²", "note": "This is one patch of 1.3 nm² of one glass, whose sites differ from each other and from other patches'.", "slab's_band_edges_from_the_vacuum_eV": {"r²SCAN+rVV10": {"highest_filled": -6.63, "lowest_empty": -2.87}, "HSE06-D3(BJ)": {"highest_filled": -7.41, "lowest_empty": -2.54}}}}, "precursor_on_the_clean_surfaces": {"Mo(110)": {"cell": "1.12 nm², 64 atoms before the gas, 3×3 k-points and 540 eV", "doubts": ["Some of these results are doubtful; see the notes after them."], "whole_molecule": {"held_by": "4 bonds between its Mo and the face's Mo, 4 bonds between its O and the face's Mo and 5 bonds between its Cl and the face's Mo", "shortest_distances_Å": {"its Mo to the face's Mo": 2.39, "its O to the face's Mo": 1.91, "its Cl to the face's Mo": 2.51}, "its_most_stretched_bond": "Mo–Cl, by 27%", "bader_charge_of_the_bound_molecule_e": -2.42, "binding_energy_eV": {"r²SCAN+rVV10": -5.06, "rev-vdW-DF2": -4.54, "optB88-vdW": -4.52, "spread": "0.54 eV (11%)"}, "vibrations": "calculated"}, "fastest_reaction_by_r²SCAN+rVV10_at_400_C": {"equation": "MoO₂Cl₂ → MoO₂Cl* + Cl*", "doubts": ["Some of these results are doubtful; see the notes after them."], "sort": "scission of its Mo–Cl bond", "bader_charge_of_the_gas's_atoms_at_its_end_e": -2.71, "vibrations": "calculated", "notes_on_the_results": {"doubts": ["No barrier was found on the path to its product, so its rate is an upper limit.", "Its reaction energy is that of a lower form of the product, to which no way was calculated."]}}, "log10_rate_of_the_fastest_reaction_per_site_per_second": {"r²SCAN+rVV10": [4.2, 4.2, 4.1], "rev-vdW-DF2": [4.2, 4.2, 4.1], "optB88-vdW": [4.2, 4.2, 4.1], "spread": [0.0, 0.0, 0.0]}, "other_reactions": [{"equation": "MoO₂Cl₂ → MoOCl* + O* + Cl*, in which further bonds part too", "doubts": ["Some of these results are doubtful; see the notes after them."], "notes_on_the_results": {"doubts": ["Another proposed path, which might be lower, came to nothing in DFT.", "One of its bonds parts where no saddle was located, so its saddle is that of another stage.", "Bonds other than its own changed too, and the energies include that."]}}], "notes_on_the_results": {"doubts": ["The bound molecule has a bond far longer than in the gas (Mo–Cl, by 27%), so it's only loosely called whole.", "The single point of the bound molecule has a force of 0.18 eV/Å, where the run that made its structure had 0.02. That run had no spin, and the single point has moments."]}}}, "inhibitor_on_the_clean_surfaces": {"Mo(110)": {"cell": "1.12 nm², 64 atoms before the gas, 3×3 k-points and 510 eV", "whole_molecule": {"held_by": "10 bonds between its C and the face's Mo and 1 bond between its N and the face's Mo", "shortest_distances_Å": {"its C to the face's Mo": 2.2, "its N to the face's Mo": 2.3}, "its_most_stretched_bond": "C–C, by 5%", "bader_charge_of_the_bound_molecule_e": -0.97, "binding_energy_eV": {"r²SCAN+rVV10": -3.47, "rev-vdW-DF2": -3.16, "optB88-vdW": -2.94, "spread": "0.53 eV (15%)"}, "vibrations": "calculated", "desorption": {"log10_prefactor_per_second_at_400_C": 18.8, "log10_rate_constant_per_second": {"r²SCAN+rVV10": [-14.3, -6.9, -2.2], "rev-vdW-DF2": [-11.3, -4.6, -0.3], "optB88-vdW": [-9.2, -2.9, 1.0], "spread": [5.1, 4.0, 3.2]}}}, "fastest_reaction_by_r²SCAN+rVV10_at_400_C": {"equation": "aniline → NHPh* + H*, by N–H scission", "doubts": ["Some of these results are doubtful; see the notes after them."], "sort": "scission of its N–H bond", "lengths_at_its_top_Å": {"N–H, parting": 1.4}, "bader_charge_of_the_gas's_atoms_at_its_end_e": -1.69, "barrier_eV": {"r²SCAN+rVV10": 0.92, "rev-vdW-DF2": 0.9, "optB88-vdW": 0.92, "spread": "0.02 eV (2%)"}, "top_eV": {"r²SCAN+rVV10": -2.55, "rev-vdW-DF2": -2.26, "optB88-vdW": -2.02, "spread": "0.53 eV (21%)"}, "reaction_energy_eV": {"r²SCAN+rVV10": -3.72, "rev-vdW-DF2": -3.34, "optB88-vdW": -3.16, "spread": "0.56 eV (15%)"}, "vibrations": "calculated", "log10_prefactor_per_second_at_400_C": 13.5, "notes_on_the_results": {"doubts": ["By r²SCAN+rVV10 at 400 °C its H could return within a second, so its rate holds only if that H is carried off.", "Its reaction energy is that of a lower form of the product, to which no way was calculated."]}}, "log10_rate_of_the_fastest_reaction_per_site_per_second": {"r²SCAN+rVV10": [5.3, 5.3, 5.3], "rev-vdW-DF2": [5.3, 5.3, 5.3], "optB88-vdW": [5.3, 5.3, 5.3], "spread": [0.0, 0.0, 0.0]}, "other_reactions": [{"equation": "aniline → C₆H₆N* + H*, by C–H scission", "r²SCAN+rVV10": {"reaction_energy_eV": -3.48}}]}, "Ta₂O₅": {"cell": "1.27 nm², 102 atoms before the gas, 1×1 k-points and 540 eV", "whole_molecule": {"held_by": "1 bond between its N and the face's Ta and 1 hydrogen bond between its H and the face's O", "shortest_distances_Å": {"its N to the face's Ta": 2.4, "its H to the face's O": 2.25}, "its_most_stretched_bond": "N–C, by 3%", "bader_charge_of_the_bound_molecule_e": 0.12, "binding_energy_eV": {"r²SCAN+rVV10": -1.49, "rev-vdW-DF2": -1.35, "optB88-vdW": -1.59, "HSE06-D3(BJ)": -1.62, "ωB97M-V": -1.59, "spread": "0.27 eV (18%)"}, "vibrations": "calculated", "desorption": {"log10_prefactor_per_second_at_400_C": 17.8, "log10_rate_constant_per_second": {"r²SCAN+rVV10": [5.0, 7.9, 9.7], "rev-vdW-DF2": [6.3, 8.9, 10.5], "optB88-vdW": [4.0, 7.1, 9.1], "HSE06-D3(BJ)": [3.7, 6.9, 8.8], "ωB97M-V": [4.0, 7.1, 9.0], "spread": [2.6, 2.0, 1.7]}}}, "fastest_reaction_by_r²SCAN+rVV10_at_400_C": {"equation": "OH* + aniline → NHPh* + H₂O", "sort": "condensation of its N–H with the face's O–H group", "lengths_at_its_top_Å": {"N–H, parting": 1.4, "H–O, forming": 1.13, "Ta–N, forming": 2.2}, "barrier_eV": {"r²SCAN+rVV10": 1.36, "rev-vdW-DF2": 1.34, "optB88-vdW": 1.4, "HSE06-D3(BJ)": 1.45, "ωB97M-V": 1.51, "spread": "0.17 eV (12%)"}, "top_eV": {"r²SCAN+rVV10": -0.13, "rev-vdW-DF2": -0.02, "optB88-vdW": -0.18, "HSE06-D3(BJ)": -0.17, "ωB97M-V": -0.08, "spread": "0.16 eV (123%)"}, "desorption_barrier_of_the_by_product_eV": {"r²SCAN+rVV10": 0.76, "rev-vdW-DF2": 0.64, "optB88-vdW": 0.7, "HSE06-D3(BJ)": 0.61, "ωB97M-V": 0.68, "spread": "0.15 eV (20%)"}, "vibrations": "calculated", "log10_prefactor_per_second_at_400_C": 12.7}, "log10_rate_of_the_fastest_reaction_per_site_per_second": {"r²SCAN+rVV10": [0.4, 0.8, 0.7], "rev-vdW-DF2": [-0.1, 0.0, 0.0], "optB88-vdW": [0.2, 1.2, 1.0], "HSE06-D3(BJ)": [-0.2, 1.1, 0.9], "ωB97M-V": [-0.8, 0.4, 0.4], "spread": [1.2, 1.2, 1.0]}, "other_reactions": [{"equation": "aniline → NHPh* + H*, by N–H scission", "r²SCAN+rVV10": {"reaction_energy_eV": -0.54}, "notes_on_the_results": {"doubts": ["At 400 °C its product mostly falls back."]}}]}}, "inhibitor_layers": {"Mo(110)": {"form": "a layer of C₆H₆N from aniline, held by N–Mo and C–Mo bonds (aniline → C₆H₆N* + ½ H₂)", "molecules_in_the_cell": 4, "molecules_per_nm2": 2.6, "height_Å": 2.8, "bonds_to_the_face": {"N–Mo": {"for_each_molecule": 2.2, "mean_Å": 2.29}, "C–Mo": {"for_each_molecule": 9.5, "mean_Å": 2.43}}, "share_of_the_face_hidden_from_above": 0.93, "widest_opening_from_above_Å": 1.1, "widest_opening_with_one_missing_Å": 4.7, "energy_of_adding_the_first_eV": {"r²SCAN+rVV10": -3.3, "rev-vdW-DF2": -3.06, "optB88-vdW": -2.84, "spread": "0.46 eV (14%)"}, "loss_by_H₂": {"equation": "C₆H₆N* + H₂ → aniline + H*", "doubts": ["Some of these results are doubtful; see the notes after them."], "top_eV": {"r²SCAN+rVV10": 1.12, "rev-vdW-DF2": 1.14, "optB88-vdW": 1.23, "spread": "0.11 eV (10%)"}, "note": "In r²SCAN+rVV10 its top is crossed far faster than this, and the rate is set by the escape of what leaves.", "reaction_energy_with_the_by_product_adsorbed_eV": {"r²SCAN+rVV10": -0.27, "rev-vdW-DF2": -0.11, "optB88-vdW": -0.04, "spread": "0.23 eV (85%)"}, "reaction_energy_with_the_by_product_in_the_gas_eV": {"r²SCAN+rVV10": 2.42, "rev-vdW-DF2": 2.2, "optB88-vdW": 2.02, "spread": "0.40 eV (17%)"}, "the_same_with_the_product_settled_to_a_lower_form_which_the_rates_do_not_use_eV": {"r²SCAN+rVV10": 2.03, "rev-vdW-DF2": 1.83, "optB88-vdW": 1.66, "spread": "0.37 eV (18%)"}, "vibrations": "calculated", "notes_on_the_results": {"doubts": ["A stretch of its way has no located saddle, and a higher one may lie there.", "One of its bonds parts where no saddle was located, so its saddle is that of another stage.", "The layer is crowded, in that its weakest molecule gains 0.5 eV less than a lone one in r²SCAN+rVV10. Any one molecule's loss can relieve that, so a fast loss may only thin the layer."]}}}, "Ta₂O₅": {"form": "a layer of C₆H₆N from aniline, held by N–Ta bonds, in place of some of the face's OH (aniline + OH* → C₆H₆N* + H₂O)", "molecules_in_the_cell": 5, "molecules_per_nm2": 3.9, "height_Å": 3.8, "bonds_to_the_face": {"N–Ta": {"for_each_molecule": 1.2, "mean_Å": 2.1}}, "hydrogen_bonds": {"its N–H to the face's O": {"for_each_molecule": 0.2, "mean_Å": 2.3}}, "share_of_the_face_hidden_from_above": 0.93, "widest_opening_from_above_Å": 1.3, "widest_opening_with_one_missing_Å": 3.0, "face's_protons_left_in_the_cell": {"O–H": 1}, "energy_of_adding_the_first_eV": {"r²SCAN+rVV10": 0.07, "rev-vdW-DF2": 0.13, "optB88-vdW": -0.04, "HSE06-D3(BJ)": -0.17, "ωB97M-V": -0.01, "spread": "0.30 eV"}, "loss_by_H₂": {"equation": "C₆H₆N* + H₂ → aniline + H*", "doubts": ["Some of these results are doubtful; see the notes after them."], "top_eV": {"r²SCAN+rVV10": 1.16, "rev-vdW-DF2": 1.19, "optB88-vdW": 1.25, "HSE06-D3(BJ)": 1.22, "ωB97M-V": 1.42, "spread": "0.26 eV (22%)"}, "vibrations": "calculated", "notes_on_the_results": {"doubts": ["The layer is crowded, in that its weakest molecule gains 0.3 eV less than a lone one in r²SCAN+rVV10. Any one molecule's loss can relieve that, so a fast loss may only thin the layer."]}}, "notes_on_the_results": {"doubts": ["At 200 °C, with the inhibitor at 100 Pa and what it gives off at 0.1 Pa, this layer's free energy is about 0.3 eV a cell above that of a layer of 3 molecules, by r²SCAN+rVV10 and a lone molecule's thermal terms. So it would fill only with more of the inhibitor, or less of that gas."]}}}, "precursor_on_a_full_layer": {"Mo(110)": {"cell": "1.54 nm², with 140 atoms in the slab and its layer, 2×2 k-points and a cutoff of 540 eV", "doubts": ["Some of these results are doubtful; see the notes after them."], "whole_molecule": {"held_by": "the charge that it has traded with the surface, with hydrogen bonding of its O to an inhibitor's H", "shortest_distances_Å": {"its O to an inhibitor's H": 1.97}, "height_of_its_Mo_above_the_undisturbed_layer's_highest_heavy_atom_Å": 2.9, "bader_charge_of_the_bound_molecule_e": -0.64, "binding_energy_eV": {"r²SCAN+rVV10": -1.15, "rev-vdW-DF2": -0.97, "optB88-vdW": -1.16, "spread": "0.19 eV (17%)"}, "vibrations": "estimated", "desorption": {"log10_prefactor_per_second_at_400_C": 16.4, "log10_rate_constant_per_second": {"r²SCAN+rVV10": [6.7, 8.9, 10.3], "rev-vdW-DF2": [8.4, 10.2, 11.3], "optB88-vdW": [6.6, 8.8, 10.2], "spread": [1.8, 1.4, 1.1]}}}, "fastest_reaction_by_r²SCAN+rVV10_at_400_C": {"equation": "[C₆H₅N]H* + MoO₂Cl₂ → [C₆H₅N]MoO₂Cl* + HCl, where the inhibitor's group is in square brackets", "sort": "an attack at the inhibitor's own N–H", "lengths_at_its_top_Å": {"N–H, parting": 1.59, "H–Cl, forming": 1.43, "Mo–N, forming": 1.98}, "barrier_eV": {"r²SCAN+rVV10": 1.6, "rev-vdW-DF2": 1.59, "optB88-vdW": 1.64, "spread": "0.05 eV (3%)"}, "top_eV": {"r²SCAN+rVV10": 0.45, "rev-vdW-DF2": 0.62, "optB88-vdW": 0.48, "spread": "0.17 eV (38%)"}, "reaction_energy_with_the_by_product_in_the_gas_eV": {"r²SCAN+rVV10": 0.08, "rev-vdW-DF2": 0.19, "optB88-vdW": 0.11, "spread": "0.11 eV"}, "desorption_barrier_of_the_by_product_eV": {"r²SCAN+rVV10": 0.6, "rev-vdW-DF2": 0.52, "optB88-vdW": 0.55, "spread": "0.08 eV (13%)"}, "vibrations": "estimated", "log10_prefactor_per_second_at_400_C": 11.5}, "log10_rate_of_the_fastest_reaction_per_site_per_second": {"r²SCAN+rVV10": [-3.3, -5.0, -4.3], "rev-vdW-DF2": [-7.8, -6.3, -5.3], "optB88-vdW": [-6.5, -5.3, -4.5], "spread": [4.5, 1.3, 1.0]}, "other_reactions": [{"equation": "MoO₂Cl₂ → MoOCl₂* + O*", "doubts": ["Some of these results are doubtful; see the notes after them."], "r²SCAN+rVV10": {"top_eV": -1.02, "reaction_energy_eV": -1.22}, "notes_on_the_results": {"doubts": ["At 400 °C its product mostly falls back.", "The search moved inhibitors by up to 1.8 Å across the face, and the energies include that. No barrier to those moves was calculated, so the layer may block more than this shows."]}}], "notes_on_the_results": {"doubts": ["The bound precursor is partly or wholly an ion, with no bond to the face or the layer. Such ions repel, so this binding holds only for about one to a cell, and doesn't show that they would fill the sites. No hybrid checked that transfer of charge, which semilocal functionals tend to overstate."]}}, "Ta₂O₅": {"cell": "1.27 nm², with 157 atoms in the slab and its layer, 1×1 k-points and a cutoff of 540 eV", "not_searched": ["The layer leaves no site for exchange of its Cl with the face's O–H.", "The layer leaves no site for addition of the face's O–H to its oxo ligand."], "whole_molecule": {"held_by": "no bond or hydrogen bond, going by distances", "shortest_distances_Å": {"its Mo to an inhibitor's C": 3.37}, "height_of_its_Mo_above_the_undisturbed_layer's_highest_heavy_atom_Å": -0.5, "bader_charge_of_the_bound_molecule_e": -0.05, "binding_energy_eV": {"r²SCAN+rVV10": -0.54, "rev-vdW-DF2": -0.44, "optB88-vdW": -0.61, "HSE06-D3(BJ)": -0.67, "spread": "0.23 eV (43%)"}, "vibrations": "estimated", "desorption": {"log10_rate_constant_per_second": {"r²SCAN+rVV10": [12.6, "at once", "at once"], "rev-vdW-DF2": ["at once", "at once", "at once"], "optB88-vdW": [12.0, 13.0, "at once"], "HSE06-D3(BJ)": [11.3, 12.5, 13.2]}}}, "fastest_reaction_by_r²SCAN+rVV10_at_400_C": {"equation": "[C₆H₅N]H* + MoO₂Cl₂ → [C₆H₅N]MoOCl₂(OH)*, where the inhibitor's group is in square brackets", "doubts": ["Some of these results are doubtful; see the notes after them."], "sort": "an attack at the inhibitor's own N–H", "lengths_at_its_top_Å": {"N–H, parting": 1.4, "H–O, forming": 1.16, "Mo–N, forming": 2.4}, "barrier_eV": {"r²SCAN+rVV10": 1.31, "rev-vdW-DF2": 1.62, "optB88-vdW": 1.49, "HSE06-D3(BJ)": 1.34, "spread": "0.31 eV (24%)"}, "top_eV": {"r²SCAN+rVV10": 0.77, "rev-vdW-DF2": 1.18, "optB88-vdW": 0.89, "HSE06-D3(BJ)": 0.67, "spread": "0.51 eV (66%)"}, "reaction_energy_eV": {"r²SCAN+rVV10": 0.35, "rev-vdW-DF2": 0.54, "optB88-vdW": 0.27, "HSE06-D3(BJ)": 0.4, "spread": "0.27 eV (77%)"}, "vibrations": "estimated", "log10_prefactor_per_second_at_400_C": 10.8, "notes_on_the_results": {"doubts": ["By r²SCAN+rVV10 at 400 °C its product mostly falls back, so its rate rests on the assumed further step, and would be higher if that is quicker."]}}, "log10_rate_of_the_fastest_reaction_per_site_per_second": {"r²SCAN+rVV10": [-18.2, -17.4, -17.0], "rev-vdW-DF2": [-20.0, -18.8, -18.1], "optB88-vdW": [-17.4, -16.8, -16.5], "HSE06-D3(BJ)": [-18.6, -17.8, -17.3], "spread": [2.6, 2.0, 1.6]}}}, "precursor_on_a_layer_with_one_molecule_missing": {"Mo(110)": {"cell": "1.54 nm², with 127 atoms in the slab and its layer, 2×2 k-points and a cutoff of 540 eV", "not_searched": ["No further reaction was searched, since in the learned potential the precursor reacts freely with the face itself."], "whole_molecule": {"held_by": "bonding of its Mo to the face's Mo, bonding of its O to the face's Mo and bonding of its Cl to the face's Mo", "shortest_distances_Å": {"its Mo to the face's Mo": 2.38, "its O to the face's Mo": 2.07}, "height_of_its_Mo_above_the_undisturbed_layer's_highest_heavy_atom_Å": -0.3, "bader_charge_of_the_bound_molecule_e": -2.29, "binding_energy_eV": {"r²SCAN+rVV10": -5.66, "rev-vdW-DF2": -5.1, "optB88-vdW": -5.16, "spread": "0.56 eV (10%)"}, "vibrations": "estimated", "desorption": {"log10_prefactor_per_second_at_400_C": 18.2, "log10_rate_constant_per_second": {"r²SCAN+rVV10": [-35.3, -23.4, -15.8], "rev-vdW-DF2": [-29.9, -19.2, -12.4], "optB88-vdW": [-30.5, -19.6, -12.8], "spread": [5.4, 4.2, 3.4]}}}, "fastest_reaction_by_r²SCAN+rVV10_at_400_C": {"equation": "MoO₂Cl₂ → MoO₂Cl* + Cl*", "doubts": ["Some of these results are doubtful; see the notes after them."], "sort": "scission of its Mo–Cl bond", "lengths_at_its_top_Å": {"Mo–Cl, parting": 2.71}, "barrier_eV": {"r²SCAN+rVV10": 0.11, "rev-vdW-DF2": 0.15, "optB88-vdW": 0.15, "spread": "0.04 eV (36%)"}, "top_eV": {"r²SCAN+rVV10": -5.55, "rev-vdW-DF2": -4.96, "optB88-vdW": -5.02, "spread": "0.59 eV (11%)"}, "reaction_energy_eV": {"r²SCAN+rVV10": -5.62, "rev-vdW-DF2": -5.02, "optB88-vdW": -5.02, "spread": "0.60 eV (11%)"}, "vibrations": "from the clean face and estimated", "log10_prefactor_per_second_at_400_C": 13.2, "notes_on_the_results": {"doubts": ["By r²SCAN+rVV10 at 400 °C its product mostly falls back, so its rate rests on the assumed further step, and would be higher if that is quicker, as when its parts move apart on the metal or one of them desorbs."]}}, "log10_rate_of_the_fastest_reaction_per_site_per_second": {"r²SCAN+rVV10": [-0.4, -0.3, -0.3], "rev-vdW-DF2": [-0.8, -0.6, -0.5], "optB88-vdW": [-1.3, -1.0, -0.8], "spread": [0.9, 0.7, 0.5]}}, "Ta₂O₅": {"cell": "1.27 nm², with 146 atoms in the slab and its layer, 1×1 k-points and a cutoff of 540 eV", "whole_molecule": {"held_by": "bonding of its Mo to the face's O", "shortest_distances_Å": {"its Mo to the face's O": 2.34}, "height_of_its_Mo_above_the_undisturbed_layer's_highest_heavy_atom_Å": -0.6, "bader_charge_of_the_bound_molecule_e": -0.11, "binding_energy_eV": {"r²SCAN+rVV10": -0.65, "rev-vdW-DF2": -0.47, "optB88-vdW": -0.7, "HSE06-D3(BJ)": -0.76, "spread": "0.29 eV (45%)"}, "vibrations": "estimated", "desorption": {"log10_prefactor_per_second_at_400_C": 17.7, "log10_rate_constant_per_second": {"r²SCAN+rVV10": [11.6, 13.0, "at once"], "rev-vdW-DF2": ["at once", "at once", "at once"], "optB88-vdW": [11.1, 12.6, "at once"], "HSE06-D3(BJ)": [10.5, 12.2, 13.2]}}}, "fastest_reaction_by_r²SCAN+rVV10_at_400_C": {"sort": "exchange of its Cl with the face's O–H", "lengths_at_its_top_Å": {"O–H, parting": 1.35, "H–Cl, forming": 1.44, "Mo–O, forming": 2.01}, "barrier_eV": {"r²SCAN+rVV10": 0.66, "rev-vdW-DF2": 0.62, "optB88-vdW": 0.65, "HSE06-D3(BJ)": 0.69, "spread": "0.07 eV (11%)"}, "top_eV": {"r²SCAN+rVV10": 0.0, "rev-vdW-DF2": 0.15, "optB88-vdW": -0.05, "HSE06-D3(BJ)": -0.07, "spread": "0.22 eV"}, "desorption_barrier_of_the_by_product_eV": {"r²SCAN+rVV10": 0.33, "rev-vdW-DF2": 0.21, "optB88-vdW": 0.28, "HSE06-D3(BJ)": 0.3, "spread": "0.12 eV (36%)"}, "vibrations": "calculated and estimated", "log10_prefactor_per_second_at_400_C": 13.2}, "log10_rate_of_the_fastest_reaction_per_site_per_second": {"r²SCAN+rVV10": [-0.5, -0.5, -0.5], "rev-vdW-DF2": [-2.0, -1.7, -1.4], "optB88-vdW": [0.0, -0.1, -0.2], "HSE06-D3(BJ)": [0.2, 0.0, -0.1], "spread": [2.2, 1.7, 1.3]}, "other_reactions": [{"doubts": ["Some of these results are doubtful; see the notes after them."], "r²SCAN+rVV10": {"reaction_energy_eV": -0.85}, "notes_on_the_results": {"doubts": ["At 400 °C its product mostly falls back.", "Its saddle wasn't followed down to the reactants and the products."]}}, {"r²SCAN+rVV10": {"top_eV": -0.08}}]}}}